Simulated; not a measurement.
{"formula": "FeAs4", "space_group": "C2/c", "property": "band gap", "method": {"name": "HSE06, without phonons or spin–orbit coupling, but for the values that name the coupling", "program": "dft", "known_error": "In our tests on eight compounds of Cr, Fe, Co or Ni without moments, HSE06's gap was always wider than the measured one, by 0.5 to 2.3 eV, about as much as it lay above plain r²SCAN's."}, "notes": ["If this gap lies between the filled and the empty d levels of Fe, HSE06 may overstate it, since in pyrite it sets such levels over 1 eV farther apart than GW does (Zhang and Jiang, 2021, Front. Chem. 9, 747972).", "Coordinates of k are in the reciprocal axes of the conventional cell.", "The remaining notes are on the crystal's structure and ground state.", "r²SCAN puts the magnetic metals Cr, Fe and Co too low in energy beside many of their compounds, so one that has been made can seem unstable, most of all where that element is among its competing phases."], "values": {"band_gap_eV": 1.37, "gap_type": "indirect", "valence_top_at": "zone-boundary point k = (0.5, 0.5, −0.5)", "conduction_bottom_at": "zone-boundary point k = (0, 1, 0)", "least_direct_gap_eV": 1.53, "least_direct_gap_at": "zone-boundary point k = (0, 1, 0)", "band_gap_with_spin_orbit_eV": 1.36}, "structure": {"cell": {"a": 5.477, "b": 11.108, "c": 11.899, "beta": 92.05}, "sites": [["Fe", "4c", 0.25, 0.25, 0], ["Fe", "4e", 0, 0.5808, 0.25], ["As", "8f", 0.0348, 0.4027, 0.553], ["As", "8f", 0.0575, 0.107, 0.5224], ["As", "8f", 0.2034, 0.2302, 0.2029], ["As", "8f", 0.2059, 0.0671, 0.7178]], "relaxed_in": "r²SCAN", "starting_structure": "a guess, made by putting other elements into another crystal's structure, and relaxing or resizing it with learned potentials"}, "ground_state": {"method": "r²SCAN", "program": "dft", "energy_above_hull_meV_per_atom": 17, "band_gap_eV": 0.5, "magnetic_order": "none"}, "notes_on_the_results": {"notes": ["The gap with spin–orbit coupling is HSE06's, less the 0.01 eV that the coupling takes from the gap in r²SCAN on this structure."]}, "run_times": {"this_property": ["HSE06 single point with band energies (20 atoms, 50 k-points, bands at 7 k-points): 1.9 min on 16 vCPUs (Intel Xeon).", "r²SCAN+SOC single point with band energies (20 atoms, 50 k-points, with a search for the band edges over many further k-points): 67 s on 16 vCPUs (Intel Xeon).", "Together these used 49 vCPU-minutes.", "Of these, the runs added for a study of the band edges with spin–orbit coupling (methods run: r²SCAN+SOC) used 18 vCPU-minutes.", "A calculation may also rest on runs that weren't added for it."]}}